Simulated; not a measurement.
{"formula": "MnNi4Ga3", "space_group": "R-3m", "property": "orbital make-up of the electronic states", "method": {"name": "r²SCAN, with Löwdin's projections of the states", "program": "our DFT code", "known_error": "In our tests on 61 crystals, our DFT code and VASP agreed within 0.05 eV on a centre and 1 point on a share nine times in ten, but another choice of orbitals often changes a share by 10 to 60% of itself, and typically moves a centre by 0.1 eV, or by 0.3 for an early metal's d and 0.7 for a metal's p."}, "notes": ["Our DFT code projects the states on free atoms' orbitals, made orthogonal by Löwdin's method, and our own script averages over energy, so counts and shares are approximate.", "A shell's centre is the mean energy of the middle 80% of its filled states, over all its element's atoms, and its marks are the means around their 10% and 90% points. Its count includes its share of the bonds, so a formally empty shell has one too.", "Energies are from the Fermi level, and states are counted down to −12 eV, or −17 for Ga 4s and Ga 4p. A shell may have gaps between its marks, so its centre is a mean and needn't be a level. Weight in a distant band can pull a mark far out, and the centre too.", "Densities of states are of both spins, and are converged to about 5%, except beside narrow peaks and in dips. Those at the Fermi level are averaged over about 0.1 eV, so beside a steep edge they take in its tail.", "The rest of the states lies in shells that aren't named, such as most elements' outer s, or in no orbital, as between the atoms. Most metals' empty p shells aren't projected on, so their neighbours' counts and shares take in part of that weight.", "The remaining notes are on the crystal's structure and ground state.", "r²SCAN can give a metal moments that are too large, or that the real one lacks, and can choose the wrong order."], "values": {"filled_shells": {"Mn 3d": {"electrons_per_atom": 5.6, "centre_eV": -3.1, "lower_mark_eV": -4.8, "upper_mark_eV": -1.3}, "Ni 3d": {"electrons_per_atom": 8.9, "centre_eV": -2.22, "lower_mark_eV": -3.9, "upper_mark_eV": -1.0}, "Ga 4s": {"electrons_per_atom": 1.2, "centre_eV": -7.74, "lower_mark_eV": -10.5, "upper_mark_eV": -3.8}, "Ga 4p": {"electrons_per_atom": 2.6, "centre_eV": -4.45, "lower_mark_eV": -8.6, "upper_mark_eV": -1.3}}, "states_at_the_fermi_level_per_eV_per_atom": 0.44, "mean_states_per_eV_per_atom_in_ranges_from_the_fermi_level": {"−1.5 to 0 eV": 0.74, "−0.3 to 0 eV": 0.55, "0 to 0.3 eV": 0.45, "0 to 1.5 eV": 0.38}, "shares_at_the_fermi_level_percent": {"Ni 3d": 58, "Ga 4p": 21, "Mn 3d": 9, "Ga 4s": 4, "the rest": 9}, "states_at_the_fermi_level_per_eV_per_atom_of_its_element": {"Mn 3d": 0.32, "Ni 3d": 0.51, "Ga 4s": 0.048, "Ga 4p": 0.24}}, "structure": {"cell": {"a": 4.072, "c": 20.029}, "sites": [["Mn", "3a", 0, 0, 0], ["Ni", "6c", 0, 0, 0.1276], ["Ni", "6c", 0, 0, 0.3776], ["Ga", "3b", 0, 0, 0.5], ["Ga", "6c", 0, 0, 0.2536]], "relaxed_in": "r²SCAN", "starting_structure": "a calculated one from the Alexandria database"}, "ground_state": {"method": "r²SCAN", "program": "our DFT code", "energy_above_hull_meV_per_atom": 26, "magnetic_order": "ferromagnetic"}, "notes_on_the_results": {"notes": ["Within 1.5 eV of the Fermi level the density of states, per eV and atom and averaged over about 0.1 eV, is highest (1.92) at the lower end of that range. Within 1.5 eV of the Fermi level it is lowest (0.31) at +0.90 eV."]}, "run_times": {"this_property": ["Our DFT code, r²SCAN single point with density of states (8 atoms, 10×10×10 k-mesh, 19×19×19 k-mesh for the density of states, spin-polarised): 79 s on 16 vCPUs (AMD EPYC)."]}}